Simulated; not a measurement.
{"formula": "BaCu2(PO4)2·H2O", "space_group": "P2_12_12_1", "property": "a calculation that gave no result", "of": {"calculation": "Bader's analysis"}, "method": {"name": "Bader's analysis, for the crystal as relaxed in r²SCAN+U (U = 3 eV on Cu)", "program": "dft"}, "notes": ["The remaining notes are on the crystal's structure and ground state.", "In our tests on ten oxides and oxychlorides of divalent Cu, the gap in r²SCAN with a U missed measured ones by 0.4 eV on average, and was from 1.0 too narrow to 0.4 too wide.", "r²SCAN+U can choose the wrong magnetic order, or give one to a crystal that really has none."], "structure": {"cell": {"a": 5.17, "b": 9.733, "c": 14.612}, "sites": [["Ba", "4a", 0.0053, 0.0221, 0.4639], ["Cu", "4a", 0.0226, 0.7509, 0.2608], ["Cu", "4a", 0.1043, 0.9869, 0.7193], ["H", "4a", 0.0151, 0.0814, 0.0867], ["H", "4a", 0.1412, 0.4818, 0.3514], ["P", "4a", 0.0158, 0.7759, 0.8667], ["P", "4a", 0.0217, 0.6969, 0.6228], ["O", "4a", 0.0058, 0.3536, 0.8762], ["O", "4a", 0.0107, 0.0412, 0.1484], ["O", "4a", 0.0207, 0.1356, 0.9711], ["O", "4a", 0.0519, 0.8221, 0.9642], ["O", "4a", 0.0577, 0.6188, 0.8601], ["O", "4a", 0.1909, 0.1338, 0.8107], ["O", "4a", 0.2104, 0.3474, 0.1597], ["O", "4a", 0.2276, 0.8451, 0.8037], ["O", "4a", 0.2486, 0.6788, 0.1688]], "relaxed_in": "r²SCAN+U (U = 3 eV on Cu)", "starting_structure": "a measured one from the Crystallography Open Database"}, "ground_state": {"method": "r²SCAN+U", "program": "dft", "energy_above_hull_meV_per_atom": 0, "magnetic_order": "antiferromagnetic"}, "notes_on_the_results": {"notes": ["The DFT code has no result, since this run didn't finish."]}, "run_times": {"this_calculation": ["r²SCAN+U single point with Bader charges, stopped by an error, 3 runs (128 atoms, 36 k-points, spin-polarised): 14 to 38 min each on 32 vCPUs, summing to 67 min."]}}